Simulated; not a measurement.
{"material": "amorphous Ca₀.₆Er₀.₄O₁.₀₃N₀.₁₁ on 4H-SiC", "family": "amorphous insulators on GaN and silicon carbide", "design": {"channel": "4H-SiC", "host": "Ca", "guest": "Er", "share": 0.4, "nitrogen": 0.1}, "what": "band alignment of amorphous Ca₀.₆Er₀.₄O₁.₀₃N₀.₁₁ on 4H-SiC(0001)", "method": "The line-up is the mean of 10 stacks in r²SCAN, and the insulator's edges are the median of 6 vibrating cells in dielectric-dependent PBE0. All were quenched with the learned potential PET-MAD. The channel's edges are HSE06's, with spin–orbit coupling. The code is our DFT code, but for the channel's lattice and spin–orbit shift and the permittivity, which are VASP's. The interfaces are abrupt, with no interlayer. A stack has a gap if r²SCAN gives it over 0.3 eV at its one k-point. The others are averaged in, and the barriers are unsound if they are the majority. The optical permittivity is from r²SCAN in VASP.", "check_against_measurements": {"summary": "Barriers for holes were compared with 18 photoemission values from three groups, mostly of simple oxides on GaN. A change of insulator within one group's values was 0.63 eV off, against 1.03 eV for predicting no change, but among the metal oxides alone it was hardly better than predicting no change. Barriers for electrons failed the same check (1.6 eV off, no better than no change), and oxynitrides, the interface's own dipole and the other properties are unchecked.", "properties": {"barrier for holes": {"bar": "missed, with an error in a change of 0.63 eV, where 0.5 was allowed and predicting no change gives 1.03", "least_change_taken_as_resolved": "0.65 eV"}}, "failed": {"barrier for electrons": "an error in a change of 1.63 eV, against a bar of 0.50 and 1.60 for predicting no change"}}, "known_limit": "Against 12 measured cases on GaN and SiC, ten of this method's conduction edges were within about 0.8 eV, as often high as low. MgO's was about 3 eV too low, and that of an oxide of Al and Ti 1.5 eV too high. So a change in the barrier for electrons between insulators was no better than predicting none. Where our DFT code holds a lanthanide's 4f shell in the core, it uses pslibrary's PAW files with an added f projector. That projector was set by agreement with VASP, so a repeat in VASP isn't wholly independent.", "caveats": ["The learned potential treated Er as Y. DFT has Er with its 4f shell in the core, so the edges leave out any 4f levels.", "By our own rule, a cell is partly crystallised if its cations' strongest Bragg peak is over half a perfect crystal's. Glassy ones have 0.15 to 0.4 of it, and some lie between.", "The hybrid's gaps of these glasses can miss those of real films by about 2 eV either way. Silica's is 9.9 eV against a measured 8.9 (Afanas'ev and Stesmans, 2000), and MgO's barriers on GaN are 2.3 eV for holes and 0.1 for electrons, against a measured 1.2 and 2.8 (Supardan and colleagues, 2019)."], "percent_of_stacks_with_a_gap": 80.0, "channel_gap_ev": 3.137, "values": {"electron_barrier_ev": -0.576, "hole_barrier_ev": 1.16, "insulator_gap_ev": 3.721, "density_g_cm3": 5.317, "optical_permittivity": 3.693}, "standard_errors_of_sampling": {"electron_barrier_ev": 0.17, "hole_barrier_ev": 0.169, "insulator_gap_ev": 0.09, "density_g_cm3": 0.057, "optical_permittivity": 0.029}, "partly_crystallised_but_counted_with_the_rest": {"stacks": "1 of 10", "cells_of_the_glass": "1 of 6"}, "definitions": "The barrier for holes is the channel's valence edge less the insulator's, and that for electrons is the insulator's conduction edge less the channel's. By our own rule, the glass's valence edge passes over one filled level for every 20 anions, which in oxides usually puts it 0.2 to 0.7 eV under the highest, and with nitrogen can put it further. Its conduction edge passes over up to as many empty levels that are spread over fewer than ten atoms.", "run_times": ["r²SCAN and HSE06 on the channel's crystal in our DFT code (8 atoms): 8 s on 16 vCPUs (Intel Xeon).", "melt, quench and vibrations of the glass with PET-MAD, 6 runs (107 atoms): 1,813 to 2,863 s each on 4 vCPUs (AMD EPYC).", "r²SCAN relaxation of the glass in our DFT code, 6 runs (107 atoms): 202 to 1,010 s each on 16 vCPUs (Intel Xeon).", "levels of the glass in our DFT code, once with HSE06 and twice with dielectric-dependent PBE0, 6 runs (107 atoms): 439 to 686 s each on 16 vCPUs (AMD EPYC, Intel Xeon).", "melt and quench of the insulator on the channel with PET-MAD, 10 runs (276 atoms): 507 to 1,521 s each on 16 vCPUs (AMD EPYC, Intel Xeon).", "r²SCAN relaxation of the stack in our DFT code, 10 runs (372 atoms): 309 to 930 s each on 16 vCPUs (AMD EPYC, Intel Xeon)."]}